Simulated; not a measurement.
{"formula": "In2VTe4", "space_group": "P-3m1", "property": "effective masses", "method": {"name": "r²SCAN+rVV10 without spin–orbit coupling or phonons, as the bare bands' conductivity masses, averaged over each edge's carriers at 300 K", "program": "The DFT code and BoltzTraP2 26.3.1", "known_error": "We have no test on magnets or on bands as narrow as its holes', whose masses depend strongly on the functional, and whose real carriers often hop as small polarons."}, "notes": ["A carrier's mass is the harmonic mean over directions.", "The distance to the next band is the least at one k-point, among the states within 0.1 eV of the edge.", "The moments are held in their order, which a real crystal may have lost at 300 K. Another order, even of nearly the same energy, can halve or double a heavy mass.", "Values are capped at 50 mₑ. A heavier mass is only rough, and the interpolation's noise can make it far too light.", "The remaining notes are on the crystal's structure and ground state.", "Without a U, the gap in r²SCAN+rVV10 of a compound with moments on an open d shell can be several times too narrow.", "r²SCAN+rVV10 can choose the wrong magnetic order, or give one to a crystal that really has none."], "caution": "Some of these results are doubtful; see the notes after them.", "structure": {"cell": {"a": 4.322, "c": 14.255}, "sites": [["In", "2d", "1/3", "2/3", 0.2863], ["V", "1a", 0, 0, 0], ["Te", "2d", "1/3", "2/3", 0.0948], ["Te", "2d", "1/3", "2/3", 0.6187]], "relaxed_in": "r²SCAN+rVV10", "starting_structure": "a calculated one, made by putting other elements into a structure from the Materials Project or the Crystallography Open Database and relaxing it with the learned potential PET-OMat"}, "values": {"electron_mass_mₑ": 0.37, "electron_masses_by_direction_mₑ": {"in the ab plane": 0.34, "along c": 0.47}, "electron_density_of_states_mass_mₑ": 0.81, "effective_density_of_conduction_states_at_300_K_per_cm3": 1.8e+19, "distance_to_the_next_conduction_band_of_its_spin_eV": 0.02, "hole_mass_mₑ": 4.3, "hole_masses_by_direction_mₑ": {"in the ab plane": 2.9, "along c": "over 50"}, "hole_density_of_states_mass_mₑ": 10, "effective_density_of_valence_states_at_300_K_per_cm3": 8e+20, "distance_to_the_next_valence_band_of_its_spin_eV": 0.0}, "ground_state": {"method": "r²SCAN+rVV10", "program": "dft", "energy_above_hull_meV_per_atom": 0, "magnetic_order": "antiferromagnetic", "kind_of_order_is_decided_in_this_method": false}, "notes_on_the_results": {"notes": ["Holes: 2.92 mₑ in the ab plane and 150 along c, with a harmonic mean of 4.33. Their density-of-states mass, with all bands and valleys, is 10.1 mₑ. At the edge's own wavevector, the next band of its spin lies 0.08 eV lower. Among the states within 0.1 eV of the edge, that vertical distance falls to zero.", "HSE06 puts a band edge in another valley, so the masses may differ from these.", "The gap of these bands, 0.54 eV, is well under HSE06's, 1.13, but HSE06 can overstate the gaps of such compounds, so either may be the nearer.", "The real crystal may be a metal, without these band edges.", "The magnetic cell is twice as large as the crystal's primitive cell. That folds the bands, so the next band can be the same one, brought from another wavevector.", "The remaining notes are on the crystal's structure and ground state.", "The magnetic order is undecided, since the lowest states are too close to rank with confidence.", "The gap depends on the order: in r²SCAN+rVV10 and on the same k-points, another state, with a net moment of 3.0 μB per formula unit, has a gap that is 0.20 eV narrower."]}, "run_times": {"this_property": ["r²SCAN+rVV10 single point with band energies, 7 runs (14 atoms, 144 k-points, spin-polarised): from 10 s (bands at 1 k-point) to 85 s (bands at 320 k-points) on 16 vCPUs (AMD EPYC), summing to 5.5 min.", "BoltzTraP2, band interpolation and Boltzmann transport (14 atoms, 18 bands, 438 irreducible k-points): 12 s on 4 vCPUs (Intel Xeon).", "Together these used 88 vCPU-minutes."]}}